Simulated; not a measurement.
{"conductor": "Co (fcc)", "space_group": "Fm-3m (225)", "shape": "a free-standing (111) film", "atoms_in_the_bare_cut's_repeat": "Co2", "nominal_thickness_nm_at_PBEsol's_lattice": 0.4, "series": ["The (111) films of Co (fcc)"], "about": "The ballistic conductance counts the channels that are open along the current, with the atoms at rest. It's the most that this perfect periodic structure could pass, with ideal contacts, and isn't a resistivity: a real line conducts far less once it's longer than a mean free path, and roughness can scatter its surface's states most.", "method": "Plane-wave PAW DFT in VASP, in PBEsol, r²SCAN and RPBE, at 450 eV, with the datasets Co, about 15 Å of vacuum and no dipole correction. The structure is PBEsol's, and in r²SCAN and RPBE it's scaled evenly to that method's own bulk volume, without being relaxed again. The self-consistent run, which gives the work function, has a Gaussian smearing of 0.06 eV, and k-points that span 60 Å or more. In its fixed potential we took the bands and their slopes at 1490 k-points in PBEsol, on a mesh that is 4 times as fine near the Fermi level. Our own script then continued each level linearly across its cell of that mesh, found the chemical potential at 300 K, and averaged the number of open channels over the electrons' energies. The bulk's values are calculated likewise, along the same direction. The nominal thickness is that of a layer that holds the conductor's atoms at the bulk's mean volume for an atom. The excess energy is at 0 K, over as much of the bulk crystal as its atoms make. 1 fΩ m² is 10⁻¹⁵ Ω m², and one quantum is 77.5 µS.", "structure_found_by": "It's a flat cut through the crystal. It keeps PBEsol's bulk lattice along its plane, in the shortest repeat. PBEsol relaxed all its atoms, both as cut and from a shaken start with no symmetry. The shaken one ended no lower, to within 3 meV, so PBEsol then relaxed the other. Longer repeats and other packings weren't searched, so it needn't be the lowest form, and a real film might reconstruct or break up. PBEsol's relaxation has 0.1 eV of smearing, and k-points that span 40 Å or more. With those it also tried a start with parallel moments and one with mixed signs. As in the bulk, it was relaxed with moments, and the lowest state was kept. The other methods start from its moments. Each method's final run also started from larger moments, whose state is taken, with no further relaxation, if it's over 3 meV lower. Another magnetic order may be lower still.", "tests": "Our sums gave free electrons' exact conductance within 1% in one, two and three dimensions, but they can miscount at a node or a small gap, usually upwards, unless the mesh there is very fine. Several metals' bulk conductances are within about 1% of those that a second code, our DFT code, gave by another method, and CoSi's and CuAl2's within 3%. A finer mesh moved most tested bulks' by at most about 1%. In seven films, of Cu, Ru, Mo, NiAl, MoP, CoSi and NbAs, a cutoff of 600 eV, 5 Å more vacuum, denser k-points or a finer mesh for the bands moved r²SCAN's conductance by at most 1.1%, its excess energy by 0.4% and its work function by 0.03 eV (0.7%). ", "lab_check": "The conductance hasn't been checked against measurements. The work functions missed our check, on 24 clean faces of ten elements, in films of 1.5 nm or more, against Derry, Kern and Worth's recommended values (as arXiv:1902.07811 quotes them). On average r²SCAN's were 0.28 eV (5.9%) off, PBEsol's 0.20 eV (4.2%) and RPBE's 0.41 eV (8.7%), mostly too low, where our mark was 5%. Their changes between faces were 38 to 43% off, against a mark of 35%, though about 89% had the right sign.", "results": {"PBEsol": {"ballistic_conductance_along": {"[10-1]": {"in_quanta_of_2e2_over_h_per_nm_of_width": 6.65, "per_area_of_the_cross_section_per_fOhm_m2": 1.29, "the_bulk's_per_fOhm_m2": 1.66, "over_the_bulk's": 0.775, "quanta_with_the_chemical_potential_shifted_by_eV": {"-0.2": 7.37, "-0.1": 7.13, "+0.1": 6.53, "+0.2": 6.3}, "percent_in_the_up_spin": 45, "conductivity_over_the_bulk's_if_all_states_had_one_lifetime": 0.859}, "[1-21]": {"in_quanta_of_2e2_over_h_per_nm_of_width": 6.43, "per_area_of_the_cross_section_per_fOhm_m2": 1.25, "the_bulk's_per_fOhm_m2": 1.68, "over_the_bulk's": 0.743, "quanta_with_the_chemical_potential_shifted_by_eV": {"-0.2": 7.17, "-0.1": 6.93, "+0.1": 6.3, "+0.2": 6.05}, "percent_in_the_up_spin": 43, "conductivity_over_the_bulk's_if_all_states_had_one_lifetime": 0.859}}, "density_of_states_at_the_chemical_potential_per_eV_and_atom_of_the_conductor": 0.696, "the_bulk's_density_of_states": 1.17, "work_function_eV": 5.16, "excess_energy_eV_per_atom": 0.776, "excess_energy_per_nominal_surface_J_m2": 2.4, "moments_in_the_atoms'_spheres_muB": {"least": 1.67, "most": 1.67, "sum": 3.34}}, "r²SCAN": {"lengths_scaled_by": 1.0144, "ballistic_conductance_along": {"[10-1]": {"in_quanta_of_2e2_over_h_per_nm_of_width": 5.63, "per_area_of_the_cross_section_per_fOhm_m2": 1.08, "the_bulk's_per_fOhm_m2": 1.3, "over_the_bulk's": 0.828, "quanta_with_the_chemical_potential_shifted_by_eV": {"-0.2": 5.89, "-0.1": 5.73, "+0.1": 5.32, "+0.2": 5.4}, "percent_in_the_up_spin": 56, "conductivity_over_the_bulk's_if_all_states_had_one_lifetime": 0.854}, "[1-21]": {"in_quanta_of_2e2_over_h_per_nm_of_width": 5.47, "per_area_of_the_cross_section_per_fOhm_m2": 1.04, "the_bulk's_per_fOhm_m2": 1.27, "over_the_bulk's": 0.824, "quanta_with_the_chemical_potential_shifted_by_eV": {"-0.2": 5.68, "-0.1": 5.53, "+0.1": 5.15, "+0.2": 5.23}, "percent_in_the_up_spin": 54, "conductivity_over_the_bulk's_if_all_states_had_one_lifetime": 0.854}}, "density_of_states_at_the_chemical_potential_per_eV_and_atom_of_the_conductor": 0.702, "the_bulk's_density_of_states": 0.623, "work_function_eV": 4.95, "excess_energy_eV_per_atom": 0.759, "excess_energy_per_nominal_surface_J_m2": 2.28, "moments_in_the_atoms'_spheres_muB": {"least": 1.89, "most": 1.89, "sum": 3.78}}, "RPBE": {"lengths_scaled_by": 1.0254, "ballistic_conductance_along": {"[10-1]": {"in_quanta_of_2e2_over_h_per_nm_of_width": 6.45, "per_area_of_the_cross_section_per_fOhm_m2": 1.22, "the_bulk's_per_fOhm_m2": 1.59, "over_the_bulk's": 0.764, "quanta_with_the_chemical_potential_shifted_by_eV": {"-0.2": 6.51, "-0.1": 6.93, "+0.1": 6.28, "+0.2": 6.02}, "percent_in_the_up_spin": 46, "conductivity_over_the_bulk's_if_all_states_had_one_lifetime": 0.856}, "[1-21]": {"in_quanta_of_2e2_over_h_per_nm_of_width": 6.25, "per_area_of_the_cross_section_per_fOhm_m2": 1.18, "the_bulk's_per_fOhm_m2": 1.6, "over_the_bulk's": 0.74, "quanta_with_the_chemical_potential_shifted_by_eV": {"-0.2": 6.32, "-0.1": 6.74, "+0.1": 6.05, "+0.2": 5.78}, "percent_in_the_up_spin": 44, "conductivity_over_the_bulk's_if_all_states_had_one_lifetime": 0.856}}, "density_of_states_at_the_chemical_potential_per_eV_and_atom_of_the_conductor": 0.778, "the_bulk's_density_of_states": 1.24, "work_function_eV": 4.79, "excess_energy_eV_per_atom": 0.612, "excess_energy_per_nominal_surface_J_m2": 1.8, "moments_in_the_atoms'_spheres_muB": {"least": 1.74, "most": 1.74, "sum": 3.48}}}, "agreement_on_the_conductance_per_area": {"[10-1]": {"range_across_methods_as_percent_of_their_mean": 18, "it_is": "below the bulk's in every method"}, "[1-21]": {"range_across_methods_as_percent_of_their_mean": 17, "it_is": "below the bulk's in every method"}}, "inside_the_film": {"about": "In PBEsol. The shares of the conductance along [10-1] weigh each state by its projections on the atoms' spheres, which favour d orbitals.", "layers": 2, "spacings_of_the_top_layers_in_the_bulk_and_here_A": [[1.999, 1.888]], "percent_of_the_conductance_by_layer_from_the_top": [["Co", 50.0], ["Co", 50.0]]}, "structure_in_PBEsol": {"repeat_A": [[2.4482, 0.0, 0.0], [1.2241, 2.1202, 0.0]], "currents'_directions": {"[10-1]": [1.0, 0.0, 0.0], "[1-21]": [0.0, -1.0, 0.0]}, "atoms_A": [["Co", 1.224, 0.707, 7.556], ["Co", 0.0, 0.0, 9.444]], "their_moments_muB": [1.7, 1.7]}, "run_times": ["PBEsol relaxation of a bulk crystal, in VASP, 2 runs (1 atoms): 10 to 25 s each on 16 vCPUs (AMD EPYC).", "PBEsol bands of a bulk crystal, in VASP (1 atoms): 62 s on 16 vCPUs (AMD EPYC).", "r²SCAN relaxation of a bulk crystal, in VASP, 2 runs (1 atoms): 33 to 88 s each on 16 vCPUs (AMD EPYC, Intel Xeon).", "r²SCAN bands of a bulk crystal, in VASP (1 atoms): 615 s on 16 vCPUs (Intel Xeon).", "RPBE relaxation of a bulk crystal, in VASP, 2 runs (1 atoms): 8 to 26 s each on 16 vCPUs (AMD EPYC, Intel Xeon).", "RPBE bands of a bulk crystal, in VASP (1 atoms): 93 s on 16 vCPUs (AMD EPYC).", "PBEsol relaxation of a film, in VASP, 3 runs (2 atoms): 54 to 111 s each on 16 vCPUs (AMD EPYC).", "PBEsol single point of a film, in VASP, 3 runs (2 atoms): 26 to 55 s each on 16 vCPUs (AMD EPYC, Intel Xeon).", "PBEsol bands of a film, in VASP (2 atoms): 331 s on 16 vCPUs (AMD EPYC).", "PBEsol single point of a bulk crystal, in VASP (1 atoms): 74 s on 16 vCPUs (AMD EPYC).", "r²SCAN bands of a film, in VASP (2 atoms): 782 s on 16 vCPUs (Intel Xeon).", "r²SCAN single point of a film, in VASP (2 atoms): 132 s on 16 vCPUs (AMD EPYC).", "r²SCAN single point of a bulk crystal, in VASP (1 atoms): 215 s on 16 vCPUs (AMD EPYC).", "RPBE bands of a film, in VASP (2 atoms): 312 s on 16 vCPUs (AMD EPYC).", "RPBE single point of a film, in VASP (2 atoms): 63 s on 16 vCPUs (AMD EPYC).", "RPBE single point of a bulk crystal, in VASP (1 atoms): 97 s on 16 vCPUs (AMD EPYC)."]}